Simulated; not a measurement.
{"formula": "Sc2Hf2Ag", "space_group": "I4/mmm", "property": "magnetic moments under pressure", "method": {"name": "r²SCAN, from cells of slightly less and more volume with the shape and atoms relaxed, at 0 K", "program": "dft", "known_error": "In our tests of r²SCAN on three strongly magnetic metals, the net moment's fall with pressure was within 12% of the measured one in two of them, but three times too small in YFe₂, and in 29 crystals whose d ln m/d ln V was 1 or more, another meta-GGA found no magnetic order in half, and typically differed by a factor of two in the rest."}, "notes": ["The values leave out spin–orbit coupling."], "caution": "Some of these results are doubtful; see the notes after them.", "values": {"log_moment_slope_with_log_volume": null, "hydrostatic_bulk_modulus_GPa": 81.3}, "structure": {"cell": {"a": 3.201, "c": 21.323}, "sites": [["Sc", "4e", 0, 0, 0.4094], ["Hf", "4e", 0, 0, 0.2], ["Ag", "2a", 0, 0, 0]], "relaxed_in": "r²SCAN", "starting_structure": "a calculated one from the Alexandria database"}, "ground_state": {"method": "r²SCAN", "program": "dft", "energy_above_hull_meV_per_atom": 54, "magnetic_order": "ferromagnetic", "kind_of_order_is_decided_in_this_method": false}, "notes_on_the_results": {"notes": ["With 2% less and more volume (steps of 0.02 in ln V), and the shape and atoms relaxed, in the same magnetic order, the pressure changes by +1.65 and −1.61 GPa, which is a bulk modulus of 81.3 GPa. Each 1% of volume changes a by 0.36% and c by 0.27%.", "The integral of the spin density's size, which is 0.28 μB per atom, changes by −8.93% when squeezed and by +3.89% when stretched. Those make no single slope, as where the spin state changes. The squeezed side alone gives a d ln m/d ln V of 4.47 and the stretched side 1.95, and neither counts as a result.", "The remaining notes are on the crystal's structure and ground state.", "The magnetic order is undecided, since the lowest states are too close to rank with confidence. DFT often gives a metal weak moments that the real one lacks, so this one's may not be real."]}, "run_times": {"this_property": ["r²SCAN relaxation in a fixed cell, 7 runs (5 atoms, 1,125 k-points, spin-polarised): from 13 s (1 step) to 57 s (3 steps) on 16 vCPUs, summing to 3.2 min."]}}